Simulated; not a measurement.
{"material": "amorphous SiO₂/largely crystalline HfO₂ with an oxide layer of 75% Tm and 25% In", "family": "dipole layers between amorphous silica and largely crystalline hafnia", "design": {"dopant": "Tm", "codopant": "In", "share": 25}, "added_cations_1e14_per_cm2": {"In": 1.81, "Tm": 5.44}, "method": "Learned potentials made this structure. NEP89 quenched the two films, and PET-MAD relaxed them, and then, with every mass set to 25 u, melted the middle of the stack at 5000 K, held it at 3200 K for 4.5 ps, cooled it to 1400 K in 9 ps and then to 100 K, and relaxed it. r²SCAN in our DFT code at 500 eV (PAW, Γ point, dipole correction) then relaxed it for up to 12 steps, towards 0.12 eV/Å. Atoms tagged 0 stayed where the potentials put them, and those tagged 2 moved as one body. The undoped stacks' and crystalline oxides' values were calculated beforehand in our DFT code, with the same PAW files. A threshold shift is the vacuum step of a blank, which is the same stack with a layer of HfO₂, less this stack's. The learned potential is poor for open 4f shells, so it melted Lu in place of Tm, and only the DFT relaxation tells the two apart. There Tm is trivalent, with its 4f electrons held in the core, so their levels are left out of the gap.", "check_against_measurements": {"summary": "This method missed its check against measured shifts twice. At first, against the stack with no layer, only three of La, Al, Y, Mg and Sc had the right sign, where four were asked. The blank was brought in after that, and Ti, Ta, Sr and three lanthanides were tried, the last with Y standing in for them in the melt. Differences between layers were then 0.32 V off (root mean square), where 0.25 was allowed and predicting no change gives 0.44. Against the blank, ten of the 11 shifts were too negative, and two of the three measured as positive weren't reproduced. The most negative shift was about twice the largest reported for it, and for the four new elements with negative measured shifts, differences were no better than predicting none. So the check supports a large change's direction, and not its size. Most measured doses are unknown, and two values are inferred from abstracts. The other elements, and the gap, thickness and energy, are unchecked.", "properties": {"threshold shift": {"bar": "missed, with differences between layers 0.32 V off, where 0.25 was allowed and predicting no change gives 0.44, and two of three measured positive shifts not reproduced", "least_change_taken_as_resolved": "0.75 V"}}}, "limits": "There is no silicon channel, gate metal or fixed charge, and the layer was put at the interface by hand. The potentials have no explicit long-range electrostatics. PET-MAD's energies favour large dipoles more than r²SCAN's do, so it probably exaggerates differences between layers. The slab's free faces can set its gap. The melt's height is fixed by an assumed volume for each oxide, which the added thickness mostly repeats.", "caution": "Some of these results are doubtful; see the notes after them.", "zero_of_the_shifts": "The blank only adds HfO₂ to HfO₂, which should shift nothing, yet its vacuum step lies 0.26 ± 0.05 V from that of the stack with no layer, for an unknown cause. So the zero of these shifts is unsure by about that much, and those from the blank were mostly more negative than the measured ones. This layer's mean shift is negative from the blank and positive from the stack with no layer, so the calculation doesn't show which way it moves a threshold.", "cells": 128, "threshold_shift_V": {"mean": -0.171, "standard_error": 0.075}, "added_thickness_angstrom": {"mean": 2.514, "standard_error": 0.021}, "slab_gap_r2SCAN_plus_HSE06_opening_eV": {"mean": 4.568, "standard_error": 0.045}, "energy_per_cation_from_crystalline_oxide_eV": {"mean": 0.237, "standard_error": 0.027}, "single_cells_shifts_V": [1.89, -0.23, -0.73, -0.59, -0.99, -1.17, 0.19, -1.1, -1.23, -0.29, 0.66, -0.92, 0.27, -1.49, -0.02, 0.8, -0.3, -0.63, 0.53, -0.31, -0.71, 0.43, -0.0, 1.25, -1.64, 0.42, -0.27, 0.44, -1.33, 2.02, -1.54, -1.02, -0.14, -0.36, 0.14, -2.83, 0.08, 0.58, -0.73, -1.06, 0.06, 0.39, -0.48, -0.25, -1.35, 0.74, 0.49, 1.04, 0.53, 0.4, -0.07, 0.37, -1.35, -1.71, -0.44, 0.64, 0.83, -1.8, -0.03, -1.1, -0.03, 1.21, -0.37, 0.21, -1.14, -0.8, -0.32, 0.06, -0.97, 1.11, -0.41, 0.91, 1.13, -0.82, -0.55, -1.89, 0.14, -0.66, -0.75, -0.35, -0.26, -0.89, -1.01, -0.4, 0.6, 0.45, 0.42, 0.21, 0.06, 0.95, 0.18, -0.66, -0.16, 0.06, 0.63, -0.83, -0.4, 0.07, -1.05, -0.55, -0.95, -0.63, 0.79, -0.67, 0.75, -0.36, -0.41, 0.0, 0.23, 0.35, 0.56, -2.59, 1.14, -0.62, 0.13, -0.58, 0.3, -0.73, -0.14, 0.06, 1.4, -0.02, 1.59, 0.21, -0.66, -0.34, 0.22, 0.93], "report": "Means over 128 cells, each ± its standard error. Learned potentials melted, quenched and relaxed them, and r²SCAN relaxed their middles further.\nThreshold shift from the blank: −0.17 ± 0.07 V. Single cells scatter by 0.85 V, with quartiles of −0.71, −0.15 and +0.40 V.\nThat is a dipole of −0.06 ± 0.03 D for each added cation, counted positive where the hafnia's side is positive.\nFrom the stack with no layer, the shift would be +0.09 ± 0.08 V. The check against measurements didn't settle which zero is better. The two zeros give opposite signs here.\nFormal ionic charges on the same atoms, with no electronic screening, would give −0.05 ± 0.31 V from the blank.\nIn 4 of the cells, HSE06 at fixed atoms moves the shift by +0.01 ± 0.02 V. That isn't included.\nNo measured shift was compared for In.\nNo measured shift was compared for Tm.\nIn: effective coordination number 4.6, with In–O bonds of 2.12 Å. Of its oxygens, 45% also bind Si and 54% Hf. Its depths have a standard deviation of 2.3 Å.\nTm: effective coordination number 5.2, with Tm–O bonds of 2.21 Å. Of its oxygens, 49% also bind Si and 56% Hf. Its depths have a standard deviation of 2.0 Å.\nAgainst the stack with no layer, Si–O–Si bridges change by −3.6 ± 0.2 a cell, and oxygens on just one Si by +7.3 ± 0.4. Against the blank, whose HfO₂ itself opens about two bridges, they change by −1.6 ± 0.2 and +3.2 ± 0.4.\nThickness added to the stack with no layer: +2.51 ± 0.02 Å. The melt was held 2.58 Å taller, by an assumed 35.5 Å³ for each added cation with its oxygen, so this thickness mostly repeats an input.\nGap of the whole slab: 4.57 ± 0.05 eV, against 5.09 in the blank. It is r²SCAN's mean of 3.49 eV, plus the 1.08 eV that HSE06 adds in 4 of the cells.\nIn r²SCAN the highest filled state lies 95% on O, with 25% in the two unmelted outer layers. In r²SCAN the lowest empty state lies 53% on O, 24% on In, 15% on Hf, with 16% in the two unmelted outer layers. A state's shares are as our DFT code divides it among the atoms, and another division would give other shares.\nEnergy to take in a cation from In₂O₃ (space group 206, relaxed in r²SCAN in VASP) and Tm₂O₃ (space group 206, relaxed in r²SCAN in VASP): +0.24 ± 0.03 eV. It includes what the fast quench leaves in the glass.\nThe learned potential is poor for open 4f shells, so it melted Lu in place of Tm, and only the DFT relaxation tells the two apart. There Tm is trivalent, with its 4f electrons held in the core, so their levels are left out of the gap.\nr²SCAN's root mean square force on the melted atoms was 0.20 eV/Å before it relaxed them. The largest force left in a cell has a median of 0.11 eV/Å, and is at most 1.24.", "notes_on_the_results": {"known_limit": "Where our DFT code holds a lanthanide's 4f shell in the core, it uses pslibrary's PAW files with an added f projector. That projector was set by agreement with VASP, so a repeat in VASP isn't wholly independent. "}, "run_times": ["melt and quench of 2 cells with the learned potential PET-MAD, 64 runs (164 atoms): 2,062 to 6,628 s each on 4 vCPUs (AMD EPYC, Intel Xeon).", "r²SCAN relaxation in our DFT code, 128 runs (164 atoms): 166 to 1,168 s each on 16 vCPUs (AMD EPYC, Intel Xeon).", "HSE06 single point in our DFT code, 4 runs (164 atoms): 522 to 1,091 s each on 16 vCPUs (AMD EPYC, Intel Xeon)."]}